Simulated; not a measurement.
{"formula": "LaY2In2", "space_group": "P4/mbm", "property": "orbital make-up of the electronic states", "method": {"name": "r²SCAN, with Löwdin's projections of the states", "program": "our DFT code", "known_error": "In our tests on 61 crystals, our DFT code and VASP agreed within 0.05 eV on a centre and 1 point on a share nine times in ten, but another choice of orbitals often changes a share by 10 to 60% of itself, and typically moves a centre by 0.1 eV, or by 0.3 for an early metal's d and 0.7 for a metal's p."}, "notes": ["Our DFT code projects the states on free atoms' orbitals, made orthogonal by Löwdin's method, and our own script averages over energy, so counts and shares are approximate.", "A shell's centre is the mean energy of the middle 80% of its filled states, over all its element's atoms, and its marks are the means around their 10% and 90% points. Its count includes its share of the bonds, so a formally empty shell has one too.", "Energies are from the Fermi level, and states are counted down to −12 eV, or −17 for La 5d, Y 4d, In 5s and In 5p. A shell may have gaps between its marks, so its centre is a mean and needn't be a level. Weight in a distant band can pull a mark far out, and the centre too.", "Densities of states are of both spins, and are converged to about 5%, except beside narrow peaks and in dips. Those at the Fermi level are averaged over about 0.1 eV, so beside a steep edge they take in its tail.", "The rest of the states lies in shells that aren't named, such as most elements' outer s, or in no orbital, as between the atoms. Most metals' empty p shells aren't projected on, so their neighbours' counts and shares take in part of that weight.", "The d shells of La and Y are wide enough to take in part of the neighbours' states, so their weight in the filled states and at the Fermi level can be too high.", "The f shell of La is empty in the free atom, so its count is mixed in from other states, and its weight in the filled states and at the Fermi level depends much on the projection.", "These states are calculated without spin–orbit coupling, which would split In 5p.", "The remaining notes are on the crystal's structure and ground state.", "r²SCAN can give a metal moments that are too large, or that the real one lacks, and can choose the wrong order."], "caution": "The crystal's structure or ground state is in some doubt; see the notes after the results.", "structure": {"cell": {"a": 8.876, "c": 3.795}, "sites": [["La", "2a", 0, 0, 0], ["Y", "4h", 0.1749, 0.6749, 0.5], ["In", "4g", 0.3775, 0.8775, 0]], "relaxed_in": "r²SCAN", "starting_structure": "a calculated one from the Alexandria database"}, "values": {"filled_shells": {"La 5d": {"electrons_per_atom": 2.2, "centre_eV": -1.06, "lower_mark_eV": -3.5, "upper_mark_eV": -0.2}, "La 4f": {"electrons_per_atom": 0.1, "centre_eV": -0.71, "lower_mark_eV": -2.2, "upper_mark_eV": -0.1}, "Y 4d": {"electrons_per_atom": 2.0, "centre_eV": -1.38, "lower_mark_eV": -4.9, "upper_mark_eV": -0.2}, "In 5s": {"electrons_per_atom": 1.2, "centre_eV": -5.54, "lower_mark_eV": -7.0, "upper_mark_eV": -3.1}, "In 5p": {"electrons_per_atom": 2.3, "centre_eV": -1.68, "lower_mark_eV": -4.4, "upper_mark_eV": -0.5}}, "states_at_the_fermi_level_per_eV_per_atom": 0.86, "mean_states_per_eV_per_atom_in_ranges_from_the_fermi_level": {"−1.5 to 0 eV": 0.94, "−0.3 to 0 eV": 0.91, "0 to 0.3 eV": 0.99, "0 to 1.5 eV": 0.9}, "shares_at_the_fermi_level_percent": {"Y 4d": 48, "La 5d": 27, "In 5p": 16, "La 4f": 2, "In 5s": 1, "the rest": 6}, "states_at_the_fermi_level_per_eV_per_atom_of_its_element": {"La 5d": 1.17, "La 4f": 0.1, "Y 4d": 1.03, "In 5s": 0.018, "In 5p": 0.35}}, "ground_state": {"method": "r²SCAN", "program": "our DFT code", "energy_above_hull_meV_per_atom": 90, "magnetic_order": "antiferromagnetic", "kind_of_order_is_decided_in_this_method": false}, "notes_on_the_results": {"notes": ["Within 1.5 eV of the Fermi level the density of states, per eV and atom and averaged over about 0.1 eV, is highest (1.15) at +0.30 eV. Within 1.5 eV of the Fermi level it is lowest (0.72) at +1.30 eV.", "The remaining notes are on the crystal's structure and ground state.", "The magnetic order is undecided, since the lowest states are too close to rank with confidence."]}, "run_times": {"this_property": ["Our DFT code, r²SCAN single point with density of states, 2 runs (10 atoms, 144 k-points, 1,088-point k-mesh for the density of states, spin-polarised): 73 to 77 s each on 16 vCPUs (AMD EPYC)."]}}